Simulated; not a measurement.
{"formula": "CsZnAuS2", "space_group": "Cmme", "property": "electric field gradients and quadrupole couplings", "method": {"name": "r²SCAN+rVV10", "program": "dft", "known_error": "These runs use's own PAW data, which differ from the ground state's."}, "notes": ["The gradients are for atoms at rest. Vzz is the tensor's principal value of largest size. A coupling is the size of eQVzz/h, for the isotope's tabulated quadrupole moment Q (Stone, IAEA, INDC(NDS)-0833, 2021).", "Spin–orbit coupling is left out, which can move the gradients at and beside Au. In our tests it moved some heavy elements' by next to nothing, and Bi's in Bi₂Se₃ by over half.", "The remaining notes are on the crystal's structure and ground state.", "The gap in r²SCAN+rVV10 is typically 20 to 30% too narrow, by our tests.", "With spin–orbit coupling a gap in r²SCAN+rVV10 is usually too narrow, so it needn't be nearer the real one than the gap without."], "structure": {"cell": {"a": 6.083, "b": 13.273, "c": 6.344}, "sites": [["Cs", "4g", 0, 0.25, 0.2669], ["Zn", "4a", 0.25, 0, 0], ["Au", "4d", 0, 0, 0.5], ["S", "8m", 0, 0.0992, 0.8027]], "relaxed_in": "r²SCAN+rVV10", "starting_structure": "a calculated one, made by putting other elements into a structure from the Materials Project or the Crystallography Open Database and relaxing it with the learned potential PET-OMat"}, "values": {"sites": {"Cs": {"Vzz_1e21_V_per_m2": 2.49, "asymmetry": 0.61, "isotope": "133Cs", "quadrupole_coupling_size_MHz": 0.207, "highest_NQR_line_MHz": 0.043}, "Zn": {"Vzz_1e21_V_per_m2": 1.84, "asymmetry": 0.78, "isotope": "67Zn", "quadrupole_coupling_size_MHz": 5.43, "highest_NQR_line_MHz": 1.49}, "Au": {"Vzz_1e21_V_per_m2": -49.9, "asymmetry": 0.59, "Vzz_axis": "towards a neighbouring S", "isotope": "197Au", "quadrupole_coupling_size_MHz": 660, "highest_NQR_line_MHz": 348}, "S": {"Vzz_1e21_V_per_m2": 5.87, "asymmetry": 0.08, "isotope": "33S", "quadrupole_coupling_size_MHz": 9.85, "highest_NQR_line_MHz": 4.93}}}, "ground_state": {"method": "r²SCAN+rVV10", "program": "dft", "energy_above_hull_meV_per_atom": 0, "magnetic_order": "none"}, "notes_on_the_results": {"notes": ["By Löwdin's projections in the DFT code, Au's d orbitals hold 9.67 electrons, and dxy + dx²−y² − (dxz + dyz)/2 − dz² is +0.22, with z along the axis of Vzz. These counts move charge from anions to cations, so they compare only between sites with like neighbours, and to about 0.03 electron. A positive imbalance makes Vzz more positive, but uneven p orbitals, which aren't counted, often outweigh it.", "The gradient at Au is less sure than the known error says. Those of linear gold(I) were 11 to 38% too small, and those of square-planar gold(III) up to 1.9 mm/s off, most of all where the measured one is near zero."]}, "run_times": {"this_property": ["r²SCAN+rVV10 single point with electric field gradients (10 atoms, 144 k-points): 19 s on 4 vCPUs (Intel Xeon).", "r²SCAN+rVV10 single point (10 atoms, 144 k-points): 18 s on 4 vCPUs (AMD EPYC).", "Together these used 2.5 vCPU-minutes."]}}